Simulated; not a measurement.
{"formula": "Ca2TaIr4Ga3", "space_group": "P-4m2", "property": "Bader charges", "method": {"name": "r²SCAN, with Bader's analysis of the density", "program": "our DFT code", "known_error": "In our tests on over 100 crystals, our DFT code's and VASP's mean charges of an element differed by 0.01 e in the median, and by about 0.3 e at most, in perchlorates, where our DFT code's match a calculation with all the electrons."}, "notes": ["Sites are numbered by element in the order of the structure's list, and are given only where an element's atoms differ by 0.05 e or more.", "A Bader charge is not an oxidation state: in a salt it's usually smaller, and in an alloy it also counts how the atoms share the space.", "Our own script averages the atoms' charges, and gives any maximum of the density on a bond between two like atoms of a non-metal or metalloid to those atoms.", "Electrons between the atoms, as in an electride, count as an atom's unless the density has a maximum there.", "The values leave out spin–orbit coupling."], "values": {"mean_charges_e": {"Ca": 1.44, "Ta": 1.39, "Ir": -1.36, "Ga": 0.39}, "charges_of_unlike_sites_e": {"Ir1": -0.98, "Ir2": -0.98, "Ir3": -1.73, "Ga1": 0.46, "Ga2": 0.35}, "mean_basin_volumes_Å3": {"Ca": 13.3, "Ta": 15.8, "Ir": 25.3, "Ga": 14.3}}, "structure": {"cell": {"a": 4.159, "c": 10.765}, "sites": [["Ca", "2g", 0, 0.5, 0.2728], ["Ta", "1a", 0, 0, 0], ["Ir", "1c", 0.5, 0.5, 0.5], ["Ir", "1d", 0, 0, 0.5], ["Ir", "2g", 0, 0.5, 0.8625], ["Ga", "1b", 0.5, 0.5, 0], ["Ga", "2g", 0, 0.5, 0.6261]], "relaxed_in": "r²SCAN", "starting_structure": "a calculated one from the Alexandria database"}, "ground_state": {"method": "r²SCAN", "program": "our DFT code", "energy_above_hull_meV_per_atom": 63, "magnetic_order": "none"}, "run_times": {"this_property": ["Our DFT code, r²SCAN single point with Bader charges (10 atoms, 486 k-points): 32 s on 4 vCPUs (Intel Xeon)."]}}